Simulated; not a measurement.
{"formula": "KVMoF6", "space_group": "P312", "property": "effective masses", "method": {"name": "r²SCAN+U without spin–orbit coupling or phonons, as the bare bands' conductivity masses, averaged over each edge's carriers at 300 K", "program": "The DFT code and BoltzTraP2 26.3.1"}, "notes": ["A carrier's mass is the harmonic mean over directions.", "The distance to the next band is the least at one k-point, among the states within 0.1 eV of the edge.", "A density-of-states mass is that of one band with both spins which would hold as many carriers.", "The moments are held in their order, which a real crystal may have lost at 300 K. Another order, even of nearly the same energy, can halve or double a heavy mass.", "Values are capped at 50 mₑ. A heavier mass is only rough, and the interpolation's noise can make it far too light.", "These masses can depend strongly on the U, and with the same U two codes differed by a quarter in one of our tests. Real carriers in such a crystal may hop as small polarons, which are left out.", "The remaining notes are on the crystal's structure and ground state.", "The gap in r²SCAN+U may be too narrow, but a U on Mo or W can also open a gap in a crystal that is really a metal.", "r²SCAN+U can choose the wrong magnetic order, or give one to a crystal that really has none."], "caution": "Some of these results are doubtful; see the notes after them.", "structure": {"cell": {"a": 5.499, "c": 5.717}, "sites": [["K", "1a", 0, 0, 0], ["V", "1d", "1/3", "2/3", 0.5], ["Mo", "1f", "2/3", "1/3", 0.5], ["F", "6l", 0.3608, 0.0027, 0.3064]], "relaxed_in": "r²SCAN+U (U = 1 eV on V and 2.7 eV on Mo)", "starting_structure": "a calculated one from the Alexandria database"}, "values": {"electron_mass_mₑ": 0.75, "electron_masses_by_direction_mₑ": {"in the ab plane": 0.74, "along c": 0.78}, "electron_density_of_states_mass_mₑ": 0.58, "effective_density_of_conduction_states_at_300_K_per_cm3": 1.1e+19, "conduction_bottom_at": "Γ", "distance_to_the_next_conduction_band_of_its_spin_eV": 0.25, "distance_to_the_conduction_bottom_of_the_other_spin_eV": 0.02, "hole_mass_mₑ": "over 50", "hole_masses_by_direction_mₑ": {"in the ab plane": "over 50", "along c": "over 50"}, "hole_density_of_states_mass_mₑ": 48, "effective_density_of_valence_states_at_300_K_per_cm3": 8.5e+21, "valence_top_at": "A", "distance_to_the_next_valence_band_of_its_spin_eV": 0.0, "distance_to_the_valence_top_of_the_other_spin_eV": 1.98}, "ground_state": {"method": "r²SCAN+U", "program": "dft", "energy_above_hull_meV_per_atom": 45, "magnetic_order": "ferrimagnetic"}, "notes_on_the_results": {"notes": ["Holes, whose edge lies at A: 140 mₑ in the ab plane and 1000 along c, with a harmonic mean of 190. Their density-of-states mass, that of one band with both spins which would hold as many carriers as all their valleys do, is 48.4 mₑ. Three bands of one spin meet at the edge, to within 5 meV. The other spin's edge lies about 1.98 eV lower.", "The remaining notes are on the crystal's structure and ground state.", "The lowest calculated mixture of competing phases rests on the fitted energy of Mo, with which that metal's compounds are usually off by 0.1 eV for each of its atoms, and seldom by over 0.3. Alloys and other metal-rich compounds of Mo are left out in r²SCAN+U, and one of them might lower the mixture."], "on_the_method": {"known_error": "We have no test on magnets or on bands as narrow as its holes', whose masses depend strongly on the functional and the U, and whose real carriers often hop as small polarons."}}, "run_times": {"this_property": ["r²SCAN+U single point with band energies, 5 runs (9 atoms, 392 k-points, spin-polarised): from 16 s (bands at 39 k-points) to 59 s (bands at 320 k-points) on 16 vCPUs (Intel Xeon), summing to 2.7 min.", "r²SCAN+U single point with band energies (9 atoms, 392 k-points, bands at 1 k-point, spin-polarised): 43 s on 4 vCPUs (Intel Xeon).", "BoltzTraP2, band interpolation and Boltzmann transport (9 atoms, 9 bands, 120 irreducible k-points): 8 s on 4 vCPUs (AMD EPYC).", "Together these used 47 vCPU-minutes."]}}